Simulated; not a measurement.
{"formula": "Mg2Rh5B3", "space_group": "P4/mbm", "property": "electric field gradients and quadrupole couplings", "method": {"name": "r²SCAN", "program": "dft", "known_error": "In our tests on 74 crystals, 83 quadrupole couplings of various elements lay typically 10% from the measured ones, and within 25% four times in five, though small ones can be far off."}, "notes": ["The gradients are for atoms at rest. Vzz is the tensor's principal value of largest size. A coupling is the size of eQVzz/h, for the isotope's tabulated quadrupole moment Q (Stone, IAEA, INDC(NDS)-0833, 2021). A site's number counts its element's sites in the structure's order."], "caution": "Some of these results are doubtful; see the notes after them.", "structure": {"cell": {"a": 9.062, "c": 2.836}, "sites": [["Mg", "4g", 0.174, 0.674, 0], ["Rh", "2c", 0, 0.5, 0.5], ["Rh", "8j", 0.07, 0.2011, 0.5], ["B", "2a", 0, 0, 0], ["B", "4g", 0.3697, 0.8697, 0]], "relaxed_in": "r²SCAN", "starting_structure": "a guess, made by putting other elements into another crystal's structure, and relaxing or resizing it with learned potentials"}, "values": {"sites": {"Mg": {"Vzz_1e21_V_per_m2": 0.83, "asymmetry": 0.98, "isotope": "25Mg", "quadrupole_coupling_size_MHz": 3.99, "highest_NQR_line_MHz": 1.06}, "Rh1": {"Vzz_1e21_V_per_m2": 3.75, "asymmetry": 0.48}, "Rh2": {"Vzz_1e21_V_per_m2": 2.49, "asymmetry": 0.57}, "B1": {"Vzz_1e21_V_per_m2": 0.79, "asymmetry": 0.0, "Vzz_axis": "along c", "isotope": "11B", "quadrupole_coupling_size_MHz": 0.776, "highest_NQR_line_MHz": 0.388}, "B2": {"Vzz_1e21_V_per_m2": 0.14, "asymmetry": 0.46, "Vzz_axis": "at right angles to c", "isotope": "11B", "quadrupole_coupling_size_MHz": 0.14, "highest_NQR_line_MHz": 0.072}}}, "ground_state": {"method": "r²SCAN", "program": "dft", "energy_above_hull_meV_per_atom": 0, "magnetic_order": "none"}, "notes_on_the_results": {"notes": ["By Löwdin's projections, B1's p orbital along the axis of Vzz holds 0.72 electrons, and the two across it 0.91 each on average; B2's p orbital along the axis of Vzz holds 0.92 electrons, and the two across it 0.87 each on average. These counts move charge from anions to cations, so they compare only between sites with like neighbours, and to about 0.03 electron. In our tests an imbalance of under 0.2 electron followed the gradient poorly.", "At Mg, Rh1 and Rh2, a coarser mesh of k-points may change the gradient by up to a quarter, or by 0.04 × 10²¹ V/m² where it is small.", "Where the asymmetry is near 1, Vzz's sign and axis say little."]}, "run_times": {"this_property": ["r²SCAN single point with electric field gradients, 2 runs (20 atoms): 15 s (384 k-points) and 23 s (750 k-points) on 16 vCPUs (Intel Xeon).", "r²SCAN single point (20 atoms, 384 k-points): 18 s on 16 vCPUs (Intel Xeon).", "Together these used 15 vCPU-minutes."]}}